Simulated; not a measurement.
{"material": "amorphous Hf₅₈Zr₄₂ oxide", "family": "amorphous high-κ oxides", "design": {"base": "Hf", "second": "Zr", "second_percent": 42, "third": null, "third_percent": 0, "fourth": null, "fourth_percent": 0, "nitrogen": 0}, "nominal_atomic_percent": {"Hf": 19.33, "O": 66.67, "Zr": 14.0}, "method": "One cell of this glass, which learned potentials quenched from the melt and DFT then relaxed. One cell's values scatter about the glass's. Springs kept the hot anions from pairing. So fast a quench leaves more disorder than a real glass has, and the composition may really crystallise or unmix. VASP then calculated the cells in r²SCAN+rVV10 at one k-point, without spin. A cell counts as relaxed if no force is over 0.15 eV/Å. A learned potential proposes how the ions follow a strain or a field, and directions in which it slides are pinned. That can leave one cell's modulus a fifth too high. The moduli are Voigt's averages, an upper bound. Neighbours are counted within 1.32 times the cation's usual distance to its three nearest anions, and their means are over the cations. The mean bond length averages each kind of bond's median. The formation energy is from the elements' crystals and molecules, whose runs had their own cutoff and k-meshes, with no correction. The electrons' responses are plain r²SCAN's. The spectrum is of independent electrons on a finer mesh, with the empty bands raised by HSE06's shift. Tauc's line is fitted where α is 30,000 to 200,000 per cm, and no gap is given where it ends well below the cells' lowest transitions. The index is at 633 nm, from ε∞ in a finite field, with that spectrum's dispersion.", "check_against_measurements": {"summary": "Against measurements on dense films and bulk glasses of oxides and oxynitrides, this method's mean error, and its root-mean-square error in a change, were: density 1% low and 5% (45 cases); Young's modulus 18% low and 21% (29 cases); index 1% high and 3% (34 cases); dielectric constant κ 3% low and 37% (76 cases); Tauc gap 13% low and 23% (31 cases, and 1 with no value). Over amorphous materials of all sorts, they were 1% high and 2% for 50 bond lengths, and 1% high and 13% for 53 coordination numbers. No formation energy or thermal conductivity was compared.", "properties": {"density": {"bar": "met", "least_change_taken_as_resolved": "12%"}, "Young's modulus": {"bar": "missed, with an error in a change of 21% (23% among films), against a bar of 11% and 64% for predicting no change", "least_change_taken_as_resolved": "26%"}, "refractive index": {"bar": "missed, with an error in a change of 4.1% among films, against a bar of 3.5% and 19% for predicting no change", "least_change_taken_as_resolved": "7%"}, "dielectric constant κ": {"bar": "missed, with an error in a change of 37% (45% among films), against a bar of 15% and 90% for predicting no change", "least_change_taken_as_resolved": "57%"}, "Tauc gap": {"bar": "missed, with an error in a change of 23%, against a bar of 9% and 39% for predicting no change", "least_change_taken_as_resolved": "26%"}, "mean bond length": {"bar": "missed, with an error in a change of 2.7% among films, against a bar of 2% and 22% for predicting no change", "least_change_taken_as_resolved": "4%"}, "mean coordination number": {"bar": "missed, with an error in a change of 13% (15% among films), against a bar of 10% and 69% for predicting no change", "least_change_taken_as_resolved": "17%"}}}, "known_limit": "In the comparison with measurements, five of nine films with much La or Zr had a calculated κ of 1.6 to 1.8 times the measured one, though two of LaLuO₃ had a third too little. So a rise in κ that comes from adding either may not be real.", "atoms_in_the_cell": {"Hf": 20, "O": 68, "Zr": 14}, "density_g_per_cm3": 7.545, "youngs_modulus_gpa": 100.144, "mean_coordination": 6.294, "mean_bond_length_angstrom": 2.106, "formation_energy_ev_per_atom": -3.671, "static_dielectric_constant": 19.408, "refractive_index": 2.104, "tauc_gap_ev": 5.171, "bulk_modulus_gpa": 88.837, "shear_modulus_gpa": 38.161, "electronic_dielectric_constant": 4.288, "hse06_gap_between_levels_at_gamma_ev": 5.09, "failures": [], "structure_from_the_learned_potential": {"cubic_cell_side_angstrom": 10.974, "positions_angstrom": {"Hf": [[10.117, 4.346, 7.282], [10.297, 9.248, 4.995], [6.9, 7.277, 10.956], [7.422, 1.787, 1.381], [4.872, 4.45, 8.64], [7.604, 4.875, 2.038], [4.711, 7.439, 2.868], [4.583, 2.741, 2.382], [2.211, 8.742, 6.094], [8.011, 4.259, 9.623], [5.158, 9.949, 7.018], [7.227, 7.168, 4.891], [5.547, 1.31, 9.444], [3.575, 5.332, 5.803], [2.787, 10.237, 3.399], [6.508, 4.023, 5.133], [0.29, 4.115, 3.824], [2.951, 4.938, 0.864], [2.566, 2.284, 7.865], [10.564, 5.221, 0.666]], "O": [[4.734, 4.603, 1.743], [4.959, 3.735, 6.624], [1.571, 1.111, 9.137], [5.073, 8.19, 0.226], [10.076, 4.379, 5.383], [1.274, 5.018, 10.441], [8.499, 7.659, 6.578], [6.922, 5.619, 6.351], [10.386, 8.769, 9.53], [5.487, 8.638, 8.651], [6.072, 8.324, 6.21], [2.533, 1.945, 5.945], [8.935, 2.867, 8.123], [1.182, 10.054, 4.74], [3.13, 6.753, 1.78], [9.411, 0.457, 8.825], [4.702, 3.295, 4.347], [7.249, 0.564, 10.668], [9.89, 3.772, 10.281], [2.854, 4.336, 7.73], [2.942, 8.067, 4.104], [3.945, 1.018, 3.487], [2.273, 10.071, 10.72], [0.56, 3.044, 7.899], [6.785, 3.091, 2.893], [3.224, 9.352, 7.752], [9.289, 1.834, 1.587], [0.516, 1.777, 0.311], [3.731, 10.213, 5.434], [8.787, 5.613, 8.285], [1.135, 5.068, 2.114], [10.182, 10.291, 0.568], [7.573, 5.386, 3.974], [0.117, 7.471, 4.368], [9.629, 4.608, 2.381], [2.471, 6.828, 6.673], [8.858, 10.589, 5.952], [6.229, 0.169, 5.548], [6.868, 0.135, 2.5], [6.434, 3.094, 8.931], [7.286, 3.577, 0.434], [6.481, 6.59, 1.837], [1.884, 0.467, 1.997], [4.953, 6.189, 4.499], [3.74, 5.419, 10.042], [2.043, 7.692, 9.824], [7.479, 9.11, 0.621], [8.513, 5.856, 0.272], [5.249, 1.484, 0.902], [1.36, 9.033, 2.185], [4.286, 9.485, 2.257], [0.055, 7.146, 1.049], [9.619, 10.653, 3.523], [8.594, 8.442, 4.16], [8.017, 8.056, 9.242], [2.867, 2.914, 1.277], [4.394, 0.997, 7.593], [6.681, 0.105, 8.153], [0.358, 2.242, 3.552], [6.212, 8.591, 3.682], [7.521, 2.529, 5.824], [0.22, 8.706, 6.817], [4.59, 10.694, 10.274], [0.226, 5.983, 7.936], [4.717, 6.165, 7.605], [2.017, 4.881, 4.636], [3.863, 2.578, 9.546], [6.421, 5.734, 9.536]], "Zr": [[3.702, 8.877, 9.72], [5.712, 10.173, 0.998], [10.635, 1.981, 9.437], [7.517, 10.217, 4.164], [6.637, 7.091, 7.799], [8.756, 9.971, 10.154], [4.347, 1.514, 5.411], [0.697, 8.897, 0.191], [2.399, 1.193, 0.141], [1.344, 7.166, 2.893], [8.076, 1.054, 7.063], [9.862, 7.555, 7.999], [2.088, 5.966, 8.776], [10.79, 0.788, 2.284]]}}, "structure_relaxed_by_dft": {"cubic_cell_side_angstrom": 10.931, "positions_angstrom": {"Hf": [[10.066, 4.316, 7.237], [10.243, 9.171, 4.992], [6.858, 7.268, 10.867], [7.393, 1.806, 1.403], [4.86, 4.388, 8.605], [7.598, 4.891, 2.007], [4.684, 7.399, 2.76], [4.535, 2.796, 2.397], [2.224, 8.677, 6.074], [7.977, 4.227, 9.58], [5.151, 9.863, 7.054], [7.169, 7.134, 4.814], [5.531, 1.279, 9.448], [3.624, 5.222, 5.725], [2.79, 10.251, 3.447], [6.529, 3.983, 5.05], [0.294, 4.112, 3.784], [2.911, 4.981, 0.837], [2.538, 2.241, 7.848], [10.525, 5.221, 0.641]], "O": [[4.672, 4.71, 1.802], [5.003, 3.609, 6.604], [1.548, 1.069, 9.123], [5.028, 8.103, 0.346], [10.029, 4.342, 5.343], [1.257, 5.021, 10.369], [8.518, 7.599, 6.482], [6.913, 5.562, 6.276], [10.331, 8.785, 9.461], [5.474, 8.483, 8.697], [6.084, 8.29, 6.201], [2.551, 1.885, 5.931], [8.884, 2.868, 8.085], [1.174, 9.999, 4.759], [3.038, 6.822, 1.701], [9.363, 0.465, 8.735], [4.612, 3.402, 4.353], [7.244, 0.628, 10.651], [9.839, 3.737, 10.259], [2.87, 4.285, 7.665], [2.91, 8.064, 4.06], [4.017, 1.056, 3.521], [2.284, 10.028, 10.724], [0.563, 3.033, 7.89], [6.706, 3.123, 2.902], [3.248, 9.249, 7.761], [9.253, 1.866, 1.659], [0.526, 1.798, 0.34], [3.742, 10.162, 5.449], [8.727, 5.598, 8.242], [1.13, 5.089, 2.089], [10.092, 10.32, 0.514], [7.599, 5.362, 3.941], [0.087, 7.391, 4.365], [9.604, 4.594, 2.355], [2.494, 6.751, 6.606], [8.815, 10.498, 5.956], [6.223, 0.174, 5.619], [6.835, 0.169, 2.523], [6.417, 3.037, 8.9], [7.228, 3.58, 0.44], [6.515, 6.607, 1.831], [1.937, 0.534, 2.034], [4.967, 6.199, 4.442], [3.723, 5.421, 9.967], [1.99, 7.66, 9.761], [7.417, 9.101, 0.569], [8.48, 5.845, 0.239], [5.19, 1.479, 0.922], [1.222, 9.106, 2.204], [4.201, 9.473, 2.243], [0.02, 7.157, 1.017], [9.564, 10.61, 3.538], [8.537, 8.413, 4.089], [7.997, 8.007, 9.17], [2.863, 2.967, 1.256], [4.396, 0.959, 7.621], [6.683, 0.013, 8.2], [0.372, 2.231, 3.541], [6.144, 8.593, 3.631], [7.532, 2.479, 5.735], [0.254, 8.641, 6.798], [4.621, 10.594, 10.253], [0.223, 5.934, 7.876], [4.735, 6.063, 7.508], [2.025, 4.834, 4.598], [3.835, 2.556, 9.521], [6.381, 5.681, 9.492]], "Zr": [[3.684, 8.788, 9.753], [5.676, 10.148, 1.066], [10.589, 1.959, 9.416], [7.483, 10.181, 4.168], [6.642, 6.99, 7.739], [8.67, 9.952, 10.048], [4.403, 1.544, 5.457], [0.652, 8.9, 0.164], [2.408, 1.203, 0.164], [1.304, 7.214, 2.858], [8.018, 1.015, 7.035], [9.827, 7.515, 7.954], [2.095, 5.947, 8.666], [10.756, 0.766, 2.291]]}}, "run_times": ["melt and quench on the learned potential PET-MAD-S 1.6, 6 runs (99 to 102 atoms): 8,574 to 9,291 s each on 4 vCPUs (AMD EPYC).", "r²SCAN+rVV10 relaxation in VASP, 6 runs (99 to 102 atoms): 286 to 552 s each on 16 vCPUs (AMD EPYC, Intel Xeon).", "r²SCAN response to a field in VASP, 4 runs (99 to 102 atoms): 1,905 to 2,438 s each on 16 vCPUs (AMD EPYC).", "r²SCAN+rVV10 force constants in VASP, 4 runs (99 to 102 atoms): 473 to 1,172 s each on 16 vCPUs (AMD EPYC, Intel Xeon).", "r²SCAN+rVV10 elastic constants in VASP, 6 runs (99 to 102 atoms): 878 to 1,940 s each on 16 vCPUs (AMD EPYC, Intel Xeon).", "HSE06 levels in VASP, 4 runs (99 to 102 atoms): 222 to 443 s each on 16 vCPUs (AMD EPYC).", "r²SCAN optical spectrum in VASP, 4 runs (99 to 102 atoms): 551 to 805 s each on 16 vCPUs (AMD EPYC, Intel Xeon)."]}